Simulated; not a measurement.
{"formula": "VCoIr", "space_group": "P6_3/mmc", "property": "magnetic ordering temperature, exchange couplings and magnons", "method": {"name": "r²SCAN linear response, with a classical Monte Carlo", "program": "The DFT code and UppASD 6.0.2"}, "notes": ["The spins are turned slightly, with all the electrons free to relax, and the energy is mapped on E = −Σ J e·e over pairs of unit vectors, so a positive J favours parallel spins.", "The Curie–Weiss temperature is much rougher than an ordering temperature, and can have the wrong sign where couplings compete.", "A coupling's neighbours are the number of such pairs that an atom of its first site has, on average.", "The values leave out spin–orbit coupling.", "The remaining notes are on the crystal's structure and ground state.", "r²SCAN puts the magnetic metals Cr, Fe and Co too low in energy beside many of their compounds, so one that has been made can seem unstable, most of all where that element is among its competing phases.", "r²SCAN can give a metal moments that are too large, or that the real one lacks, and can choose the wrong order."], "caution": "Some of these results are doubtful; see the notes after them.", "values": {"neel_temperature_K": 392, "mean_field_temperature_K": 575, "curie_weiss_temperature_K": -737, "model_keeps_the_order": true, "magnon_bandwidth_meV": 366, "fastest_magnon_speed_km_per_s": 83, "mean_spins_with_what_they_induce_μB": {"V": 0.56, "Co": 1.15}, "chief_couplings": [{"pair": "V–Co", "distance_Å": 2.35, "neighbours": 3, "spins": "opposed", "J_meV": -39.3}, {"pair": "V–Co", "distance_Å": 2.62, "neighbours": 2, "spins": "parallel", "J_meV": -3.2}, {"pair": "V–Co", "distance_Å": 4.69, "neighbours": 3, "spins": "opposed", "J_meV": -7.2}, {"pair": "V–Co", "distance_Å": 4.84, "neighbours": 12, "spins": "parallel", "J_meV": -0.6}, {"pair": "V–V", "distance_Å": 3.52, "neighbours": 6, "spins": "opposed", "J_meV": -1.3}, {"pair": "V–V", "distance_Å": 4.06, "neighbours": 6, "spins": "parallel", "J_meV": -4.8}, {"pair": "V–V", "distance_Å": 5.25, "neighbours": 2, "spins": "parallel", "J_meV": 5.4}, {"pair": "Co–Co", "distance_Å": 3.52, "neighbours": 6, "spins": "opposed", "J_meV": -9.0}, {"pair": "Co–Co", "distance_Å": 4.06, "neighbours": 6, "spins": "parallel", "J_meV": -1.2}]}, "structure": {"cell": {"a": 4.064, "c": 5.248}, "sites": [["V", "2c", "1/3", "2/3", 0.25], ["Co", "2d", "1/3", "2/3", 0.75], ["Ir", "2a", 0, 0, 0]], "relaxed_in": "r²SCAN", "starting_structure": "a calculated one from the Alexandria database"}, "ground_state": {"method": "r²SCAN", "program": "dft", "energy_above_hull_meV_per_atom": 47, "magnetic_order": "antiferromagnetic"}, "notes_on_the_results": {"notes": ["In this calculation it is a metal.", "All of one atom's couplings add up to: V +102, Co +183 meV. In such a sum each counts as positive where it favours this order. The model fades them out between 12 and 24 Å, and each sum is of the faded ones, though the chief couplings are given whole. In the model, parallel spins lie 170 meV per spin above this order, with the structure held.", "In the model this order is stable against every small turn, so no spiral, canting or other order lies lower.", "Moments this small change their size as they turn, which the model leaves out, so the temperatures may be wrong by a factor of two or more. Couplings that oppose this order cancel 35% of those that favour it. The Monte Carlo's figure is sensitive to errors in that share.", "The magnons are from linear spin-wave theory without anisotropy. The higher magnons would be broadened by the electrons' spin flips. The model holds these small moments at a fixed size, so its magnons may be far off.", "The response is on a k-mesh of 1,440 points, with a smearing of 0.1 eV.", "A metal's distant couplings converge slowly. In our test on 142 metals of up to 16 atoms, by the force theorem, a k-mesh 1.5 times as fine, with the couplings faded out by 36 Å, changed the mean-field temperature by a median 1%. It changed those stiffnesses and magnon speeds that we would give as values by a median 3%, and one in ten by over 14%, and it reversed the order's stability against small turns in 9 of the metals."]}, "run_times": {"this_property": ["r²SCAN single point (6 atoms, 245 k-points, spin-polarised, light settings): 9 s on 4 vCPUs (AMD EPYC).", "r²SCAN single point with exchange couplings (6 atoms, 1,440 k-points, spin-polarised): 5.7 min on 8 vCPUs (Intel Xeon).", "UppASD, classical Heisenberg Monte Carlo temperature scan with the model's ground state and spin waves (4 spins and 6,222 couplings per cell, supercells of some thousands of spins): 9.3 min on 4 vCPUs (AMD EPYC).", "Together these used 84 vCPU-minutes."]}}